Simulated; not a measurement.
{"formula": "Ba2TiSe3S", "space_group": "Immm", "property": "lattice thermal conductivity", "of": {"temperature_K": 300}, "method": {"name": "harmonic phonons by finite displacements in r²SCAN+rVV10", "program": "Our DFT code for the forces and phonopy 4.13 for the interpolation, with our own scripts for the force constants and sums", "known_error": "In our tests of r²SCAN, 11 of 136 crystals with a measured structure had an imaginary mode, and in 7 crystals whose lowest mode was at 20i to 73i cm⁻¹, VASP's lay within 9 cm⁻¹ of it."}, "notes": ["The electrons are smeared by 0.15 eV, which weakens any anomaly that comes from the Fermi surface.", "In a metal an imaginary mode can depend on the functional: in our test on a compound without moments, one of about 70i cm⁻¹ in r²SCAN was a real 75 in PBEsol.", "The k-points can move a metal's low modes far: in our tests a denser mesh raised one by half in one metal, and made a large imaginary one real in another."], "caution": "Some of these results are doubtful; see the notes after them.", "structure": {"cell": {"a": 4.757, "b": 4.969, "c": 16.338}, "sites": [["Ba", "4i", 0, 0, 0.3589], ["Ti", "2a", 0, 0, 0], ["Se", "2d", 0.5, 0, 0.5], ["Se", "4i", 0, 0, 0.1612], ["S", "2b", 0, 0.5, 0.5]], "relaxed_in": "r²SCAN+rVV10", "starting_structure": "a calculated one from the Alexandria database"}, "values": {"conductivity_W_per_m_K": null}, "ground_state": {"method": "r²SCAN+rVV10", "program": "our DFT code", "energy_above_hull_meV_per_atom": 25, "magnetic_order": "none"}, "notes_on_the_results": {"notes": ["No conductivity was calculated, since the Boltzmann equation needs every phonon to be real.", "The imaginary modes weren't calculated again with more k-points, although too few can make one where the bands are steep.", "There are imaginary modes at 3 of the 5 wavevectors that were calculated. The lowest calculated mode is 121i cm⁻¹ at Γ. It has 87% of its kinetic energy on Ti and 12% on Se, and moves the atoms mostly along a. Ti moves furthest. So the crystal, as calculated, would distort at 0 K, unless zero-point motion prevents it. Heat can make such a structure stable, which harmonic phonons can't show.", "The remaining notes are on the crystal's structure and ground state.", "The ground state's bands, in r²SCAN+rVV10, touch or overlap only slightly, and that functional can close a real gap."]}, "run_times": {"this_property": ["Our DFT code, r²SCAN+rVV10 single point (7 atoms, 512 k-points): 24 s on 4 vCPUs (AMD EPYC).", "Our DFT code, r²SCAN+rVV10 single point, 37 runs: from 23 s (7 atoms, 512 k-points) to 63 s (14 atoms, 256 k-points) on 16 vCPUs (AMD EPYC), summing to 26 min.", "phonopy, phonon spectrum and thermal properties from given force constants (7 atoms): 2 s on 4 vCPUs (AMD EPYC).", "phonopy, phonon density of states from given force constants (7 atoms): 2 s on 4 vCPUs (AMD EPYC).", "Together these used 6.9 vCPU-hours."]}}